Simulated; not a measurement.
{"formula": "NiRhPd", "space_group": "Cm", "property": "Bader charges", "method": {"name": "r²SCAN, with Bader's analysis of the density", "program": "our DFT code", "known_error": "In our tests on over 100 crystals, our DFT code's and VASP's mean charges of an element differed by 0.01 e in the median, and by about 0.3 e at most, in perchlorates, where our DFT code's match a calculation with all the electrons."}, "notes": ["Sites are numbered by element in the order of the structure's list, and are given only where an element's atoms differ by 0.05 e or more.", "A Bader charge is not an oxidation state: in a salt it's usually smaller, and in an alloy it also counts how the atoms share the space.", "Our own script averages the atoms' charges, and gives any maximum of the density on a bond between two like atoms of a non-metal or metalloid to those atoms.", "Electrons between the atoms, as in an electride, count as an atom's unless the density has a maximum there.", "The remaining notes are on the crystal's structure and ground state.", "r²SCAN can give a metal moments that are too large, or that the real one lacks, and can choose the wrong order."], "caution": "The crystal's structure or ground state is in some doubt; see the notes after the results.", "values": {"mean_charges_e": {"Ni": 0.23, "Rh": -0.07, "Pd": -0.16}, "charges_of_unlike_sites_e": {"Rh1": -0.03, "Rh2": -0.11, "Pd1": -0.13, "Pd2": -0.2}, "mean_basin_volumes_Å3": {"Ni": 10.7, "Rh": 14.4, "Pd": 14.7}}, "structure": {"cell": {"a": 8.835, "b": 2.68, "c": 7.423, "beta": 114.94}, "sites": [["Ni", "2a", 0, 0, 0], ["Ni", "2a", 0.3463, 0, 0.1648], ["Rh", "2a", 0.0017, 0, 0.4793], ["Rh", "2a", 0.6677, 0, 0.3054], ["Pd", "2a", 0.3389, 0, 0.6638], ["Pd", "2a", 0.6731, 0, 0.8476]], "relaxed_in": "r²SCAN", "starting_structure": "a calculated one from the Alexandria database"}, "ground_state": {"method": "r²SCAN", "program": "our DFT code", "energy_above_hull_meV_per_atom": 49, "magnetic_order": "ferromagnetic"}, "notes_on_the_results": {"notes": ["The remaining notes are on the crystal's structure and ground state.", "The ground state leaves out spin–orbit coupling, which is strong on Rh, and can change or remove the moments, and with them the order and any gap."]}, "run_times": {"this_property": ["Our DFT code, r²SCAN single point with Bader charges (6 atoms, 1,296 k-points, spin-polarised): 2.5 min on 16 vCPUs (Intel Xeon)."]}}